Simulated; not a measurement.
{"formula": "ZnInON", "space_group": "Pmc2_1", "property": "Bader charges", "method": {"name": "r²SCAN, with Bader's analysis of the density", "program": "our DFT code", "known_error": "In our tests on over 100 crystals, our DFT code's and VASP's mean charges of an element differed by 0.01 e in the median, and by about 0.3 e at most, in perchlorates, where our DFT code's match a calculation with all the electrons."}, "notes": ["A Bader charge is not an oxidation state: in a salt it's usually smaller, and in an alloy it also counts how the atoms share the space.", "Our own script averages the atoms' charges, and gives any maximum of the density on a bond between two like atoms of a non-metal or metalloid to those atoms.", "The remaining notes are on the crystal's structure and ground state.", "The gap of an oxide of Zn, Cd, In or tetravalent Sn in r²SCAN is often half the real one."], "structure": {"cell": {"a": 3.453, "b": 5.809, "c": 5.452}, "sites": [["Zn", "2a", 0, 0.1772, 0], ["In", "2b", 0.5, 0.332, 0.4863], ["O", "2a", 0, 0.1568, 0.619], ["N", "2b", 0.5, 0.3168, 0.0973]], "relaxed_in": "r²SCAN", "starting_structure": "a calculated one from the Open Quantum Materials Database"}, "values": {"mean_charges_e": {"Zn": 1.16, "In": 1.65, "O": -1.29, "N": -1.53}, "mean_basin_volumes_Å3": {"Zn": 11.2, "In": 14.9, "O": 13.6, "N": 15.0}}, "ground_state": {"method": "r²SCAN", "program": "our DFT code", "energy_above_hull_meV_per_atom": 51, "magnetic_order": "none"}, "run_times": {"this_property": ["Our DFT code, r²SCAN single point with Bader charges (8 atoms, 350 k-points): 19 s on 4 vCPUs (AMD EPYC)."]}}